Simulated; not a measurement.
{"material": "amorphous B₄₀Mo₃₇W₁₃N₁₀", "nominal_atomic_percent": {"B": 40.0, "Mo": 37.0, "N": 10.0, "W": 13.0}, "how_its_cells_were_made": "The learned potential PET-MAD-S 1.6 cooled 6 melts of about 100 atoms (starting temperature 3700 to 4400 K) at 100 to 120 K/ps, with its pressure corrected to DFT's, to 45% of their starting temperature, and then to 300 K in a few ps. VASP, in r²SCAN at one k-point, without spin, then relaxed each glass's atoms and volume at 0 K. Springs keep nitrogen atoms from pairing while a cell is hot, so a real melt might lose that nitrogen as gas. So fast a quench leaves more disorder than a real glass has, and the composition may really crystallise or unmix.", "cell": "Number 5 of 6. One cell's values scatter about the glass's.", "atoms_in_the_cell": {"B": 40, "Mo": 37, "N": 10, "W": 13}, "structure": {"method": "A learned potential's quench, relaxed in r²SCAN by VASP.", "cubic_cell_side_angstrom": 10.354, "positions_angstrom": {"B": [[2.33, 9.61, 0.51], [4.16, 5.86, 5.24], [6.91, 7.38, 5.88], [3.48, 8.38, 1.0], [7.62, 10.34, 4.26], [6.02, 1.05, 1.9], [3.04, 8.34, 7.32], [1.43, 9.15, 4.56], [4.16, 4.9, 6.9], [4.33, 0.81, 9.04], [4.71, 3.28, 3.64], [9.89, 4.91, 0.23], [7.25, 8.62, 4.67], [4.05, 8.06, 2.68], [9.97, 1.76, 9.54], [2.02, 5.35, 8.88], [10.2, 8.47, 9.25], [5.74, 0.53, 8.08], [6.57, 7.44, 9.13], [2.25, 9.78, 6.31], [4.97, 2.41, 5.18], [4.63, 1.44, 3.0], [9.42, 4.73, 7.35], [2.68, 3.95, 7.62], [8.2, 4.27, 6.17], [8.84, 4.66, 9.09], [5.66, 8.57, 5.48], [1.07, 1.47, 8.85], [8.63, 0.8, 9.9], [1.36, 2.21, 4.54], [2.06, 0.95, 1.03], [8.21, 3.79, 4.44], [0.76, 0.14, 5.53], [6.5, 9.81, 1.25], [9.04, 8.14, 8.03], [7.07, 2.38, 1.64], [0.36, 2.87, 3.32], [5.68, 4.95, 7.66], [6.82, 3.62, 7.21], [9.89, 9.16, 2.22]], "Mo": [[10.27, 6.33, 8.78], [2.37, 10.17, 8.63], [7.66, 6.13, 7.64], [10.16, 7.19, 1.04], [9.48, 9.2, 4.46], [8.38, 6.21, 4.73], [7.97, 8.08, 2.45], [9.81, 10.35, 8.01], [0.83, 6.75, 4.29], [9.25, 1.55, 5.06], [2.94, 0.47, 4.35], [3.08, 3.83, 5.19], [7.05, 4.5, 2.51], [2.06, 7.74, 9.55], [9.51, 4.67, 2.56], [4.77, 2.74, 7.72], [7.08, 9.13, 7.38], [6.69, 1.42, 6.31], [0.25, 10.12, 0.35], [4.13, 0.29, 0.93], [8.02, 9.0, 10.01], [5.03, 7.04, 7.03], [4.12, 5.52, 9.5], [8.31, 0.49, 2.12], [2.93, 2.51, 9.79], [2.34, 6.1, 6.83], [5.6, 9.75, 3.49], [1.81, 5.04, 0.71], [3.33, 5.6, 3.05], [4.89, 8.94, 8.98], [8.59, 2.63, 7.89], [4.99, 3.11, 1.39], [4.46, 10.12, 6.49], [10.33, 3.89, 5.46], [6.57, 4.01, 9.41], [0.63, 3.63, 8.6], [6.48, 1.17, 9.99]], "N": [[8.46, 0.8, 6.83], [4.66, 3.54, 9.74], [6.62, 6.43, 1.97], [9.75, 7.41, 5.54], [1.57, 5.15, 5.09], [1.59, 6.38, 2.3], [3.96, 7.46, 10.23], [9.44, 6.64, 2.98], [3.82, 1.77, 5.84], [3.89, 5.12, 1.19]], "W": [[0.7, 8.25, 6.8], [5.62, 7.88, 1.02], [8.56, 3.06, 0.3], [6.7, 2.1, 3.83], [6.03, 4.52, 5.39], [5.72, 6.85, 3.83], [2.71, 2.62, 2.6], [0.64, 0.61, 3.05], [1.82, 8.46, 2.39], [0.58, 2.69, 1.12], [3.4, 8.03, 4.88], [1.91, 1.83, 6.73], [7.79, 6.05, 0.29]]}}, "density": {"method": "The volume that VASP's r²SCAN gave after the learned potential's quench.", "known_error": "Against 31 measured amorphous metals it was 3% high on average, and its root-mean-square error in a change was 9%.", "g_per_cm3": 9.74}, "resistivity": {"method": "Calculated by the Kubo–Greenwood formula, in r²SCAN without spin, by our plane-wave PAW DFT code, at 500 eV on a shifted 3×3×3 mesh. The formula's delta function is broadened to a half-width of 0.1 eV at 1/e of its height. The conductivity is averaged over the axes. The structure is VASP's relaxed one, with no thermal motion, so the temperature enters only by the Fermi function. Spin–orbit coupling, localisation beyond the cell, and a real sample's impurities, voids and surfaces are left out.", "known_error": "It narrowly missed our bar on 93 measured amorphous metals with under 40% of Mn, Fe and Co. It was about 10% low on average, and the root-mean-square error of the logarithm was 26% (32% among films), against 53% for one constant. By a split made afterwards, the 71 that are based on transition metals give 21% against 28%, with 83% of clearly different pairs in the right order, where our bar is 85%. All ten that measure over 300 µΩ cm came out at 0.4 to 0.7 of that. Only one of the 93 held nitrogen, and none was a boride or phosphide of an early transition metal.", "cautions": ["Some of these results are doubtful; see the notes after them."], "at_300_k_microohm_cm": 198.0, "at_other_broadenings_microohm_cm": {"0.05 eV": 216.0, "0.2 eV": 181.0, "0.4 eV": 162.0}, "notes_on_the_results": {"cautions": ["In this cell, the program found no broadening at which the conductivity is level at 300 K.", "Among the checked alloys that were calculated at 100 to 200 µΩ cm, one constant did as well as this method (22%), so a small difference from another such alloy may not be real."]}}, "density_of_states": {"method": "Our sums over the same levels, in r²SCAN without spin, by our plane-wave PAW DFT code, each broadened by exp(−x²/s²) with s = 0.15 eV, and counting both spins.", "known_error": "It wasn't checked against measurements. A measured Sommerfeld coefficient is larger than the bare one, by the electrons' coupling to vibrations and spins.", "at_the_fermi_level_per_ev_and_atom": 0.39}, "run_times": ["r²SCAN ground state and Kubo–Greenwood sums in our DFT code (100 atoms): 101 s on 16 vCPUs (AMD EPYC)."]}